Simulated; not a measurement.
{"formula": "KNaGdTaO5", "space_group": "P4/nmm", "property": "phonon spectrum", "method": {"name": "harmonic phonons by finite displacements in r²SCAN", "program": "The DFT code for the forces and phonopy 4.13 for the interpolation, with our own scripts for the force constants and sums", "known_error": "In our tests of r²SCAN on magnetic insulators, mostly with a U, the highest optical frequency at Γ, without any longitudinal shift, was typically 1% from the measured one and at worst 35% (17 crystals), and the entropy, which lacks the spins' part, up to 22% too low (4)."}, "notes": ["The force constants are from frozen waves at 6 distinct wavevectors, on a superlattice that is at least 11 Å across.", "The LO–TO splitting is from Born charges and ε∞ found by perturbation theory with PBEsol, on the crystal as relaxed in PBEsol, so the longitudinal modes and the highest frequency are less sure than the rest.", "The optical frequencies at Γ are without the shift of the longitudinal modes.", "The sums over the modes are given whether or not the crystal survives to each temperature, and leave out anharmonicity, thermal expansion and the spins' part.", "An instability between the calculated wavevectors could be missed, as could a weak one to a uniform strain.", "The Debye temperature is that of a Debye spectrum with the same mean frequency, and can lie far from the usual one, which rests on the sound waves.", "The dispersion's lines are in the reciprocal axes of the conventional cell, and run from Γ up to the wave that doubles the primitive cell. A point with * is interpolated, which is least sure for the lowest branches, and can make a real mode imaginary. At ζ = 0 the longitudinal modes have their shift for that direction.", "The values leave out spin–orbit coupling.", "The remaining notes are on the crystal's structure and ground state.", "In a wide-gap oxide of Ti, V, Nb, Ta, Mo or W, the gap in r²SCAN is typically 0 to 15% below the measured edge of absorption, by our tests.", "r²SCAN can choose the wrong magnetic order, or give one to a crystal that really has none."], "caution": "The crystal's structure or ground state is in some doubt; see the notes after the results.", "values": {"has_imaginary_modes": false, "highest_frequency_cm-1": 843, "optical_frequencies_at_gamma_cm-1": [69, 79, 80, 80, 103, 104, 104, 108, 129, 129, 135, 135, 140, 140, 148, 157, 169, 169, 180, 203, 203, 210, 235, 241, 257, 257, 276, 276, 285, 285, 285, 331, 331, 360, 360, 369, 369, 385, 445, 481, 542, 553, 573, 601, 601, 610, 610, 729, 748, 816, 820], "highest_longitudinal_frequency_at_gamma_cm-1": 842, "frequencies_at_zone_boundary_cm-1": {"M": [19, 19, 86, 86, 101, 101, 104, 104, 111, 111, 124, 124, 128, 128, 136, 136, 163, 163, 165, 165, 213, 213, 238, 238, 253, 253, 256, 256, 278, 278, 280, 280, 282, 282, 372, 372, 377, 377, 395, 395, 460, 460, 473, 473, 587, 587, 634, 634, 637, 637, 711, 711, 813, 813], "Z": [38, 38, 60, 60, 68, 76, 97, 97, 101, 103, 104, 118, 118, 138, 138, 141, 141, 151, 160, 165, 165, 186, 210, 215, 215, 240, 244, 264, 264, 264, 264, 284, 296, 296, 338, 338, 350, 350, 369, 369, 441, 450, 482, 542, 552, 573, 601, 601, 610, 610, 749, 769, 818, 843], "A": [55, 55, 61, 61, 104, 104, 106, 106, 111, 111, 120, 120, 133, 133, 136, 136, 146, 146, 165, 165, 226, 226, 228, 228, 256, 256, 256, 256, 259, 259, 292, 292, 305, 305, 371, 371, 377, 377, 393, 393, 460, 460, 471, 471, 588, 588, 632, 632, 634, 634, 711, 711, 815, 815], "R": [56, 56, 66, 66, 82, 82, 91, 91, 106, 106, 124, 124, 141, 141, 146, 146, 162, 162, 174, 174, 194, 194, 206, 206, 245, 245, 252, 252, 253, 253, 270, 270, 334, 334, 343, 343, 344, 344, 394, 394, 438, 438, 514, 514, 563, 563, 594, 594, 658, 658, 732, 732, 819, 819], "X": [61, 61, 62, 62, 69, 69, 106, 106, 119, 119, 128, 128, 137, 137, 137, 137, 162, 162, 181, 181, 191, 191, 223, 223, 238, 238, 245, 245, 260, 260, 270, 270, 315, 315, 334, 334, 347, 347, 403, 403, 438, 438, 514, 514, 563, 563, 594, 594, 677, 677, 724, 724, 816, 816]}, "dispersion_cm-1": {"(ζ, 0, 0)": {"ζ = 0": [0, 0, 0, 69, 79, 80, 80, 103, 104, 104, 108, 129, 129, 135, 135, 140, 148, 157, 158, 169, 180, 183, 203, 203, 210, 235, 241, 257, 261, 276, 276, 285, 285, 290, 331, 360, 360, 369, 369, 385, 445, 447, 481, 542, 553, 573, 601, 610, 610, 683, 729, 748, 816, 820], "ζ = 1/4*": [34, 34, 64, 67, 78, 78, 98, 102, 108, 109, 128, 128, 130, 131, 140, 143, 152, 164, 172, 172, 174, 197, 206, 209, 227, 236, 242, 245, 256, 273, 276, 278, 299, 306, 336, 340, 355, 360, 374, 412, 428, 452, 489, 540, 548, 573, 595, 604, 635, 688, 727, 738, 815, 818], "ζ = 1/2": [61, 61, 62, 62, 69, 69, 106, 106, 119, 119, 128, 128, 137, 137, 137, 137, 162, 162, 181, 181, 191, 191, 223, 223, 238, 238, 245, 245, 260, 260, 270, 270, 315, 315, 334, 334, 347, 347, 403, 403, 438, 438, 514, 514, 563, 563, 594, 594, 677, 677, 724, 724, 816, 816]}, "(ζ, ζ, 0)": {"ζ = 0": [0, 0, 0, 69, 79, 80, 80, 103, 104, 104, 108, 129, 129, 135, 135, 140, 148, 157, 158, 169, 180, 183, 203, 203, 210, 235, 241, 257, 261, 276, 276, 285, 285, 290, 331, 360, 360, 369, 369, 385, 445, 447, 481, 542, 553, 573, 601, 610, 610, 683, 729, 748, 816, 820], "ζ = 1/4*": [40, 53, 58, 71, 88, 94, 95, 100, 107, 112, 121, 129, 129, 132, 139, 139, 159, 169, 169, 188, 191, 203, 220, 221, 231, 236, 239, 243, 260, 269, 279, 282, 286, 311, 333, 350, 363, 377, 398, 400, 422, 464, 472, 526, 557, 583, 595, 624, 629, 679, 723, 730, 815, 817], "ζ = 1/2": [19, 19, 86, 86, 101, 101, 104, 104, 111, 111, 124, 124, 128, 128, 136, 136, 163, 163, 165, 165, 213, 213, 238, 238, 253, 253, 256, 256, 278, 278, 280, 280, 282, 282, 372, 372, 377, 377, 395, 395, 460, 460, 473, 473, 587, 587, 634, 634, 637, 637, 711, 711, 813, 813]}, "(0, 0, ζ)": {"ζ = 0": [0, 0, 0, 69, 80, 80, 103, 104, 104, 108, 115, 129, 129, 135, 135, 140, 140, 148, 157, 169, 169, 190, 203, 203, 210, 235, 251, 257, 257, 276, 276, 285, 285, 285, 331, 331, 360, 360, 369, 369, 439, 445, 481, 542, 553, 573, 601, 601, 610, 610, 748, 769, 816, 842], "ζ = 1/4*": [23, 23, 43, 71, 71, 72, 103, 103, 103, 106, 110, 121, 121, 136, 136, 142, 142, 150, 158, 166, 166, 187, 210, 210, 210, 237, 248, 259, 259, 270, 270, 284, 291, 291, 333, 333, 356, 356, 369, 369, 440, 448, 482, 542, 553, 573, 601, 601, 610, 610, 749, 769, 817, 843], "ζ = 1/2": [38, 38, 60, 60, 68, 76, 97, 97, 101, 103, 104, 118, 118, 138, 138, 141, 141, 151, 160, 165, 165, 186, 210, 215, 215, 240, 244, 264, 264, 264, 264, 284, 296, 296, 338, 338, 350, 350, 369, 369, 441, 450, 482, 542, 552, 573, 601, 601, 610, 610, 749, 769, 818, 843]}}, "density_of_states": {"bin_width_cm-1": 50, "percent_of_modes": [2, 10, 18, 9, 11, 10, 5, 7, 4, 3, 2, 5, 4, 2, 3, 0, 4]}, "mean_frequency_cm-1": 307, "mean_frequency_by_element_cm-1": {"K": 110, "Na": 242, "Gd": 124, "Ta": 191, "O": 420}, "debye_temperature_of_the_mean_frequency_K": 590, "widest_gap_cm-1": 44, "branch_groups": [{"branches": 50, "range_cm-1": [0, 688], "kinetic_energy_percent": {"O": 52, "Gd": 12, "K": 12, "Na": 12, "Ta": 12}}, {"branches": 2, "range_cm-1": [711, 769], "kinetic_energy_percent": {"O": 92}}, {"branches": 2, "range_cm-1": [813, 843], "kinetic_energy_percent": {"O": 97}}], "zero_point_energy_meV_per_atom": 57.2, "vibrational_free_energy_meV_per_atom": {"50 K": 57, "100 K": 54, "200 K": 41, "298 K": 20, "600 K": -82, "1000 K": -275}, "vibrational_entropy_J_per_K_mol_atoms": {"50 K": 2.4, "100 K": 7.5, "200 K": 16.9, "298 K": 24.4, "600 K": 39.8, "1000 K": 52.0}, "isochoric_heat_capacity_J_per_K_mol_atoms": {"50 K": 4.6, "100 K": 10.4, "200 K": 16.9, "298 K": 20.1, "600 K": 23.4, "1000 K": 24.4}, "isochoric_specific_heat_at_298_K_J_per_g_K": 0.378, "mean_on_site_force_constant_N_per_m": {"K": 33, "Na": 83, "Gd": 181, "Ta": 698, "O": 206}, "rms_displacement_along_one_axis_at_298_K_Å": {"K": 0.161, "Na": 0.092, "Gd": 0.077, "Ta": 0.069, "O": 0.102}, "rms_displacement_along_one_axis_at_0_K_Å": {"K": 0.068, "Na": 0.057, "Gd": 0.033, "Ta": 0.029, "O": 0.06}, "rms_displacement_by_axis_at_298_K_Å": {"K": {"c": 0.219, "perpendicular to c": 0.122}, "Na": {"c": 0.093, "perpendicular to c": 0.092}, "Gd": {"c": 0.088, "perpendicular to c": 0.071}, "Ta": {"c": 0.067, "perpendicular to c": 0.07}, "O": {"c": 0.117, "perpendicular to c": 0.094}}}, "structure": {"origin_choice": 2, "cell": {"a": 5.666, "c": 8.215}, "sites": [["K", "2a", 0.75, 0.25, 0], ["Na", "2c", 0.25, 0.25, 0.2413], ["Gd", "2b", 0.75, 0.25, 0.5], ["Ta", "2c", 0.25, 0.25, 0.7394], ["O", "2c", 0.25, 0.25, 0.9641], ["O", "8j", 0.018, 0.018, 0.6677]], "relaxed_in": "r²SCAN", "starting_structure": "a calculated one from the Materials Project"}, "ground_state": {"method": "r²SCAN", "program": "dft", "energy_above_hull_meV_per_atom": 0, "magnetic_order": "ferromagnetic", "kind_of_order_is_decided_in_this_method": false}, "notes_on_the_results": {"notes": ["The zone's boundary is listed only where a wave doubles the cell. The softest mode there has 56% of its kinetic energy on K, 22% on O, 11% on Ta and 10% on Gd, and moves the atoms mostly along c. K moves furthest.", "The forces are those of its calculated ferromagnetic order at 0 K.", "The remaining notes are on the crystal's structure and ground state.", "The magnetic order is undecided, since the lowest states are too close to rank with confidence.", "The gap depends on the order: in r²SCAN and on the same k-points, another state, with opposed spins and no net moment, has a gap that is 0.31 eV wider."]}, "run_times": {"this_property": ["r²SCAN single point (18 atoms, 32 k-points, spin-polarised): 24 s on 4 vCPUs (AMD EPYC).", "r²SCAN single point, 46 runs (spin-polarised): from 8 s (18 atoms, 32 k-points) to 35 s (36 atoms, 16 k-points) on 16 vCPUs (AMD EPYC), summing to 17 min.", "PBEsol single point, 2 runs (18 atoms, spin-polarised): 13 s (36 k-points) and 21 s (150 k-points) on 4 vCPUs (AMD EPYC).", "PBEsol relaxation (18 atoms, 36 k-points, spin-polarised, 7 steps): 25 s on 4 vCPUs (AMD EPYC).", "PBEsol single point with band energies, 2 runs (18 atoms, 150 k-points, spin-polarised): 8 s (bands at 21 k-points) and 13 s (bands at 44 k-points) on 16 vCPUs (AMD EPYC).", "PBEsol DFPT permittivity and Born charges with their ground state (18 atoms, 36 k-points, further k-points of its own for the field's response, spin-polarised): 28 s on 16 vCPUs (AMD EPYC).", "phonopy, phonon spectrum and thermal properties from given force constants (18 atoms): 2 s on 4 vCPUs (AMD EPYC).", "phonopy, phonon density of states from given force constants (18 atoms): 2 s on 4 vCPUs (AMD EPYC).", "phonopy, phonon dispersion from given force constants (18 atoms): 1 s on 4 vCPUs (AMD EPYC).", "Together these used 4.8 vCPU-hours."]}}